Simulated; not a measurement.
{"formula": "CsTaCl6", "space_group": "C2/c", "property": "Bader charges", "method": {"name": "r²SCAN+rVV10, with Bader's analysis of the density", "program": "our DFT code", "known_error": "In our tests on over 100 crystals, our DFT code's and VASP's mean charges of an element differed by 0.01 e in the median, and by about 0.3 e at most, in perchlorates, where our DFT code's match a calculation with all the electrons."}, "notes": ["A Bader charge is not an oxidation state: in a salt it's usually smaller, and in an alloy it also counts how the atoms share the space.", "Our own script averages the atoms' charges, and gives any maximum of the density on a bond between two like atoms of a non-metal or metalloid to those atoms.", "The values leave out spin–orbit coupling.", "The remaining notes are on the crystal's structure and ground state.", "The gap of a halide in r²SCAN+rVV10 is typically 25 to 35% too narrow, by our tests."], "structure": {"cell": {"a": 12.087, "b": 6.236, "c": 12.196, "beta": 101.45}, "sites": [["Cs", "4e", 0, 0.1069, 0.25], ["Ta", "4c", 0.25, 0.25, 0], ["Cl", "8f", 0.08, 0.3933, 0.897], ["Cl", "8f", 0.1513, 0.058, 0.538], ["Cl", "8f", 0.2148, 0.4156, 0.1636]], "relaxed_in": "r²SCAN+rVV10", "starting_structure": "a calculated one from the Materials Project"}, "values": {"mean_charges_e": {"Cs": 0.89, "Ta": 2.62, "Cl": -0.59}, "mean_basin_volumes_Å3": {"Cs": 35.8, "Ta": 10.7, "Cl": 29.8}}, "ground_state": {"method": "r²SCAN+rVV10", "program": "our DFT code", "energy_above_hull_meV_per_atom": 0, "magnetic_order": "none"}, "run_times": {"this_property": ["Our DFT code, r²SCAN+rVV10 single point with Bader charges (16 atoms, 100 k-points): 22 s on 16 vCPUs (Intel Xeon)."]}}